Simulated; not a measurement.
{"formula": "ZrSnS3", "space_group": "Pnma", "property": "vacancy", "of": {"defect": "S vacancy", "site": ["S", "4c", 0.2719, 0.25, 0.2167], "charge": 0}, "method": {"name": "r²SCAN+rVV10 supercell, relaxed in a fixed cell", "program": "dft", "known_error": "In 25 pure metals the vacancy's energy was 0.3 eV from the measured one on average and up to 1.1 eV off, and five vacancies other than O's in compounds with a gap were 0.2 to 1.1 eV too low; no alloy or metallic compound was checked, and of magnetic compounds only two oxides, whose O vacancies were 0.3 and 0.9 eV too high."}, "notes": ["It is in a supercell of 60 atoms that repeats every 10.0 Å.", "In the compound the chemical potential of S is at most its element's, and wherever it is lower, the vacancy costs less by as much.", "Only the neutral defect was calculated, though in a crystal with a gap a charged one may cost less.", "An element's sites are numbered in the order in which the structure lists them.", "The values leave out spin–orbit coupling.", "The remaining notes are on the crystal's structure and ground state.", "The gap in r²SCAN+rVV10 is typically 20 to 30% too narrow, by our tests."], "values": {"formation_energy_with_its_atom_put_in_its_element_eV": 2.88, "the_same_with_no_atom_moved_eV": 3.24, "element_as": "orthorhombic S₈ (space group Fddd)", "change_of_net_moment_muB": 0.0}, "structure": {"cell": {"a": 9.303, "b": 3.728, "c": 13.83}, "sites": [["Zr", "4c", 0.1622, 0.25, 0.0484], ["Sn", "4c", 0.0445, 0.25, 0.6715], ["S", "4c", 0.0113, 0.25, 0.8921], ["S", "4c", 0.1702, 0.25, 0.4928], ["S", "4c", 0.2719, 0.25, 0.2167]], "relaxed_in": "r²SCAN+rVV10", "starting_structure": "a measured one from the Crystallography Open Database"}, "ground_state": {"method": "r²SCAN+rVV10", "program": "dft", "energy_above_hull_meV_per_atom": 0, "magnetic_order": "none"}, "notes_on_the_results": {"notes": ["Of the sites that DFT relaxed, the cheapest is S3.", "Relaxing moves the nearest atoms: 1 Zr by 0.24 Å outwards; 2 Sn by 0.24 Å inwards. The only distance that shortens by 0.4 Å or more, to under 3.6 Å, is Sn–Sn, from 3.73 to 3.23 Å.", "The crystal's gap in r²SCAN+rVV10 is 1.13 eV, and the vacancy leaves 2.0 electrons in it, about 0.7 eV above the valence band.", "A learned potential (PET-OMat) gave DFT its first guesses, and found no other low minimum by pushing the atoms around this vacancy. Also relaxed: S2 from the undistorted crystal, 0.60 eV higher (its largest move is Sn's 0.73 Å, its shortest new contact is Sn–Zr at 3.28 Å and its highest filled level lies about 0.7 eV above the valence band); S2 from its first guess, 0.66 eV higher (its largest move is Sn's 0.51 Å, its shortest new contact is S–Sn at 2.64 Å and its highest filled level lies about 1.1 eV above the valence band); S1 from its first guess, 0.93 eV higher (its largest move is Zr's 0.35 Å and its highest filled level lies about 1.2 eV above the valence band); S1 from the undistorted crystal, 1.27 eV higher."]}, "run_times": {"this_property": ["The learned potential PET-OMat, relaxations of a supercell with a vacancy (59 atoms, 3 defect positions): 32 s on 16 vCPUs (Intel Xeon).", "r²SCAN+rVV10 relaxation in a fixed cell, 8 runs (4 k-points): from 25 s (59 atoms, 6 steps) to 65 s (59 atoms, spin-polarised, 4 steps) on 16 vCPUs (AMD EPYC), summing to 5.1 min.", "r²SCAN+rVV10 single point, 16 runs (59 atoms): from 15 s (4 k-points) to 54 s (4 k-points, spin-polarised) on 16 vCPUs (AMD EPYC), summing to 9.4 min.", "r²SCAN+rVV10 single point, 2 runs (20 atoms): 6 s (12 k-points) and 11 s (36 k-points) on 4 vCPUs (AMD EPYC).", "Together these used 4.0 vCPU-hours.", "Its runs, timed or not, include those on the perfect crystal, but not any shared ones behind its element's energy."]}}